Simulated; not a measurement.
{"formula": "Li3VO4·6H2O", "space_group": "R3", "property": "band gap", "method": {"name": "HSE06, without phonons or spin–orbit coupling, but for the values that name the coupling", "program": "dft"}, "notes": ["HSE06's band edges were sought on its k-mesh, at points where the ground state's bands lie at or near their edges, and where its own levels pointed to a narrower gap. So a place that symmetry doesn't fix is usually taken from those bands, and is only rough.", "Coordinates of k are in the reciprocal axes of the conventional cell."], "structure": {"cell": {"a": 9.581, "c": 8.663}, "sites": [["Li", "9b", 0.0385, 0.8146, 0], ["V", "3a", 0, 0, 0.564], ["O", "3a", 0, 0, 0.3662], ["O", "9b", 0.0102, 0.7609, 0.2242], ["O", "9b", 0.1646, 0.4624, 0.6022], ["O", "9b", 0.1822, 0.0344, 0.6323], ["H", "9b", 0.0017, 0.8491, 0.2767], ["H", "9b", 0.0854, 0.3462, 0.618], ["H", "9b", 0.1191, 0.781, 0.2553], ["H", "9b", 0.1726, 0.4724, 0.4873]], "relaxed_in": "r²SCAN", "starting_structure": "a calculated one from the Materials Project"}, "values": {"band_gap_eV": 5.78, "gap_type": "indirect", "valence_top_at": "zone-boundary point k = (0.5, 0, 0.5)", "conduction_bottom_at": "zone-boundary point k = (0, 1, 0.5)", "least_direct_gap_eV": 5.81, "least_direct_gap_at": "near k = (0, 1, 0.36)", "band_gap_with_spin_orbit_eV": 5.78}, "ground_state": {"method": "r²SCAN", "program": "dft", "energy_above_hull_meV_per_atom": 5, "band_gap_eV": 4.52, "magnetic_order": "none"}, "notes_on_the_results": {"notes": ["Spin–orbit coupling doesn't change the gap in r²SCAN on this structure, and so is taken not to change HSE06's."], "on_the_method": {"known_error": "In our tests on 35 oxides of early transition metals to which it gave over 4 eV, HSE06's gap was always wider than the measured one, mostly an edge of absorption, by 1.0 eV on average."}}, "run_times": {"this_property": ["HSE06 single point with band energies (26 atoms, 3×3×3 k-mesh, bands at 6 k-points): 19 s on 16 vCPUs (AMD EPYC).", "r²SCAN+SOC single point with band energies (26 atoms, 54 k-points, with a search for the band edges over many further k-points): 25 s on 16 vCPUs (AMD EPYC).", "Together these used 12 vCPU-minutes.", "Of these, the runs added for a study of the band edges with spin–orbit coupling (methods run: r²SCAN+SOC) used 6.7 vCPU-minutes.", "A calculation may also rest on runs that weren't added for it."]}}